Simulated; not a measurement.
{"formula": "CaNb(PO4)2", "space_group": "C2/m", "property": "Bader charges", "method": {"name": "r²SCAN, with Bader's analysis of the density", "program": "our DFT code", "known_error": "In our tests on over 100 crystals, our DFT code's and VASP's mean charges of an element differed by 0.01 e in the median, and by about 0.3 e at most, in perchlorates, where our DFT code's match a calculation with all the electrons."}, "notes": ["Sites are numbered by element in the order of the structure's list, and are given only where an element's atoms differ by 0.05 e or more.", "A Bader charge is not an oxidation state: in a salt it's usually smaller, and in an alloy it also counts how the atoms share the space.", "Our own script averages the atoms' charges, and gives any maximum of the density on a bond between two like atoms of a non-metal or metalloid to those atoms.", "The remaining notes are on the crystal's structure and ground state.", "r²SCAN can choose the wrong magnetic order, or give one to a crystal that really has none."], "caution": "The crystal's structure or ground state is in some doubt; see the notes after the results.", "structure": {"cell": {"a": 8.114, "b": 5.334, "c": 7.141, "beta": 91.82}, "sites": [["Ca", "2a", 0, 0, 0], ["Nb", "2c", 0, 0, 0.5], ["P", "4i", 0.3591, 0, 0.7352], ["O", "4i", 0.2369, 0, 0.563], ["O", "4i", 0.2766, 0, 0.9193], ["O", "8j", 0.0338, 0.26, 0.2833]], "relaxed_in": "r²SCAN", "starting_structure": "a calculated one from the Alexandria database"}, "values": {"mean_charges_e": {"Ca": 1.7, "Nb": 2.61, "P": 3.88, "O": -1.51}, "charges_of_unlike_sites_e": {"O1": -1.45, "O2": -1.56, "O3": -1.51}, "mean_basin_volumes_Å3": {"Ca": 12.6, "Nb": 10.5, "P": 2.8, "O": 15.6}}, "ground_state": {"method": "r²SCAN", "program": "our DFT code", "energy_above_hull_meV_per_atom": 48, "magnetic_order": "antiferromagnetic"}, "notes_on_the_results": {"notes": ["The remaining notes are on the crystal's structure and ground state.", "Without a U, the gap in r²SCAN of a compound with moments on an open d shell can be several times too narrow."]}, "run_times": {"this_property": ["Our DFT code, r²SCAN single point with Bader charges (24 atoms, 150 k-points, spin-polarised): 40 s on 16 vCPUs (AMD EPYC)."]}}